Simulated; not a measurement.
{"formula": "Ag2P3", "space_group": "C2/m", "property": "refractive index and optical absorption", "method": {"name": "r²SCAN by independent particles, moved to HSE06's gap, without excitons, local fields, phonons or spin–orbit coupling", "program": "our DFT code", "known_error": "In our tests on 54 crystals with direct gaps over 1.2 eV, it missed the refractive index measured below the gap by 3% on average, while Abbe numbers were about a quarter too high, and absorption near the edge was often only half the measured."}, "notes": ["The onsets share the error of HSE06's gap. In our tests on 80 compounds of Cu or Ag, HSE06 missed the measured gap by 0.35 eV on average, and was usually too narrow.", "Coordinates of k are in the reciprocal axes of the conventional cell."], "structure": {"cell": {"a": 5.984, "b": 14.839, "c": 4.681, "beta": 109.64}, "sites": [["Ag", "4e", 0.25, 0.25, 0], ["Ag", "4h", 0, 0.1007, 0.5], ["P", "4i", 0.32, 0, 0.0256], ["P", "8j", 0.1698, 0.3814, 0.6846]], "relaxed_in": "r²SCAN", "starting_structure": "a calculated one, made by putting other elements into a structure from the Materials Project or the Crystallography Open Database and relaxing it with the learned potential PET-OMat"}, "values": {"refractive_index_at_long_wavelengths": 3.42, "electronic_permittivity": 11.7, "refractive_index_at_589_nm": 4.24, "refractive_index_at_589_nm_by_polarisation": {"at 15° from a": 3.95, "along b": 4.24, "at 34° from c": 4.55}, "birefringence_at_long_wavelengths": 0.33, "birefringence_at_589_nm": 0.594, "abbe_number": null, "onset_of_direct_absorption_at_1_per_μm_eV": 1.61, "onset_above_band_gap_eV": 0.6, "onset_of_direct_absorption_at_10_per_μm_eV": 2.0, "direct_absorption_at_589_nm_per_μm": 13, "efficiency_of_an_ideal_solar_cell_0.5_μm_thick_by_direct_absorption_percent": 16.1}, "ground_state": {"method": "r²SCAN", "program": "our DFT code", "energy_above_hull_meV_per_atom": 14, "magnetic_order": "none"}, "repeats": [{"of": "an absorption spectrum", "report": ["Where the record gives no value, any figure that this repeat has for it isn't a value either.", "Optical spectrum by independent particles, in VASP with r²SCAN, on the structure that r²SCAN relaxed in our DFT code, without excitons, local fields, phonons or spin–orbit coupling. It takes from our DFT code what the highest bands add to ε₁. VASP's own direct gap at our DFT code's k-point is 1.16 eV, against 1.16 in our DFT code. VASP's spectrum is moved to the first run's gaps in HSE06, which weren't repeated here. VASP's usual k-meshes left some of the spectrum's values unsettled, so they are all from a denser run.", "It gives: Kane energy of the transition across the least direct gap, 1.10 eV; absorption coefficient at 589 nm, 11.81 per μm; spread of the onset of absorption between polarisations, 0.22 eV; electronic permittivity by independent particles, 11.63; long-wave birefringence by independent particles, 0.312.", "What follows moves so much on a coarser k-mesh that VASP's result doesn't count as converged, and so it is set aside: photon energy at which absorption reaches 1 per μm, 1.78 eV (1.84 eV on the coarser); height of the onset of absorption above the band gap, 0.76 eV (0.82 eV on the coarser); refractive index at 589 nm, 4.33 (4.38 on the coarser); birefringence at 589 nm, 0.722 (0.819 on the coarser); limiting solar efficiency of a film 500 nm thick, 13.7% (12.9% on the coarser)."]}], "notes_on_the_results": {"notes": ["Every transition is moved up by 0.40 eV, which makes the least direct gap 1.55 eV, as in HSE06. The band gap in HSE06 is 1.02 eV, and without phonons nothing is absorbed between the two.", "The transition across r²SCAN's least direct gap, at a point near k = (0.19, 0, −0.35), is allowed: its Kane energy 2|p|²/m is 1.10 eV, as a mean over polarisations.", "Some polarisation reaches 1 per μm at 1.56 eV, and at 1.89 eV all of them do, a spread of 0.33 eV. The first polarisation lies at 47° from c and the last along b, 90° apart.", "Up to 9 eV, the mean ε₂, smoothed, has peaks of 15 at 3.1 eV and 14 at 4.8 eV.", "Light of 589 nm lies above the direct gap, so the index there is the real part of a complex one, which we haven't tested and which can change fast with the wavelength. The mean index doesn't rise from 656 nm to 486, where it is 4.29 and 4.24, so it has no Abbe number.", "Sunlight (AM1.5G) offers 47.4 mA/cm² above the band gap of 1.02 eV, of which a film 500 nm thick on a mirror, with no reflection at its front, absorbs 24.7 by direct transitions. With only the radiative loss of a perfect absorber with that gap, a film's efficiency would be 16.1%. With so indirect a gap a real film also absorbs with a phonon's help, as silicon does, and could be far more efficient.", "The remaining notes are on the crystal's structure and ground state.", "At its size, the gap in r²SCAN is typically 20 to 40% too narrow, by our tests, and can be under half the real one."]}, "run_times": {"this_property": ["Our DFT code, HSE06 single point with band energies (10 atoms, 81 k-points, bands at 9 k-points): 22 s on 16 vCPUs (AMD EPYC).", "Our DFT code, r²SCAN single point with independent-particle optics, 2 runs (10 atoms, 160 k-points): 19 s (1 k-point for the optics, 15 empty bands) and 14 min (39 empty bands) on 4 vCPUs (AMD EPYC).", "Together these used 62 vCPU-minutes."]}}